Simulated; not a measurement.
{"formula": "C4H10K2O12P4Zn2", "space_group": "P-1", "property": "relaxed structure and formation energy", "method": {"name": "r²SCAN+rVV10", "program": "dft", "known_error": "On molecular and organic crystals with hydrogen in our tests, none with a Hubbard U, it put 14 formation energies 0.1 eV per atom below their measured enthalpies, and made volumes 5% too small, on average. Its competing phases and elements may have used any of our builds. Put on one zero, their energies agreed within 0.13 meV per atom in nine of ten, but about one magnetic run in fifty ended in another state."}, "notes": ["The hull is built from a list of measured and predicted phases of these elements, in the same method. Most of those were relaxed by a learned potential and then loosely by DFT, which in a few left the potential's cell as it was.", "The formation energy leaves out zero-point energy, which matters with so much hydrogen.", "The groups are judged by their atoms' distances, and leave out bonds to metals.", "A label such as K1 counts that element's sites, in the structure's order.", "Our list of phases has no other structure of this formula, so none was compared.", "The gap in r²SCAN+rVV10 is typically 20 to 30% too narrow, by our tests."], "values": {"formation_energy_eV_per_atom": -1.428, "energy_above_hull_meV_per_atom": 26, "cohesive_energy_eV_per_atom": 4.6, "band_gap_eV": 5.53, "gap_is_direct": true, "least_direct_gap_eV": 5.53, "density_g_per_cm3": 2.61, "volume_Å3_per_atom": 10.93, "magnetic_order": "none", "covalent_groups_of_non_metals_per_formula_unit": {"C2H4O6P2": 1, "C2H6O6P2": 1}, "dimensions_of_bonding": 3, "is_polar": false, "nearest_neighbours_Å": {"H–O": 1.07, "H–C": 1.09, "P–O": 1.52, "Zn–O": 1.92, "K–O": 2.64}, "neighbours": {"K1 and K2": "7 O at 2.64 to 3.07 Å [more O from 3.50 Å]", "Zn1 and Zn2": "4 O at 1.92 to 1.95 Å [ZnO₄ tetrahedron, angles 101 to 121°]", "H1, H2, H3, H4, H7, H8, H9 and H10": "1 C at 1.09 to 1.10 Å", "H5 and H6": "2 O (1 at 1.07 to 1.10 and 1 at 1.31 to 1.38 Å) (177 to 178° apart)", "C1, C2, C3 and C4": "2 H at 1.09 to 1.10 Å (106 to 108° apart), 1 C at 1.52 to 1.53 Å and 1 P at 1.80 to 1.81 Å (C–C–P 112 to 114°)", "P1, P2, P3 and P4": "3 O at 1.52 to 1.56 Å and 1 C at 1.80 to 1.81 Å", "O1 and O2": "1 P at 1.54 Å, 1 Zn at 1.94 Å (P–O–Zn 125 to 127°) and 2 K at 2.84 to 3.03 Å", "O3, O4, O7, O8 and O12": "1 P at 1.52 to 1.54 Å, 1 Zn at 1.92 to 1.95 Å (P–O–Zn 127 to 139°) and 1 K at 2.69 to 2.95 Å", "O5 and O6": "1 H at 1.31 to 1.38 Å, 1 P at 1.53 Å and 1 K at 2.64 to 2.72 Å", "O9 and O10": "1 H at 1.07 to 1.10 Å, 1 P at 1.55 to 1.56 Å and 1 K at 2.69 to 2.76 Å", "O11": "1 P at 1.53 Å, 1 Zn at 1.94 Å (P–O–Zn 129°) and 1 K at 3.07 Å"}, "shortest_distances_of_other_pairs_Å": {"K–Zn": 3.48}, "lowest_mixture_of_other_formulas": [{"formula": "CH4", "space_group": "I-43m", "share_of_atoms": 0.368, "formation_energy_eV_per_atom": -0.258, "structure_is_from": "the Materials Project"}, {"formula": "K2ZnP4O12", "space_group": "Cc", "share_of_atoms": 0.233, "formation_energy_eV_per_atom": -2.385, "structure_is_from": "the Materials Project"}, {"formula": "K2ZnP2O7", "space_group": "P4_2/mnm", "share_of_atoms": 0.206, "formation_energy_eV_per_atom": -2.42, "structure_is_from": "the Materials Project"}, {"formula": "Zn2P2O7", "space_group": "C2/c", "share_of_atoms": 0.135, "formation_energy_eV_per_atom": -2.228, "structure_is_from": "the Materials Project"}, {"formula": "C", "share_of_atoms": 0.044}, {"formula": "ZnP2", "space_group": "P4_32_12", "share_of_atoms": 0.015, "formation_energy_eV_per_atom": -0.312, "structure_is_from": "the Materials Project"}], "energy_above_that_mixture_meV_per_atom": 26}, "measured": ["Measured at an unlisted temperature: a = 8.203 Å, b = 9.171 Å, c = 10.215 Å, α = 88.61°, β = 81.73° and γ = 88.47° (Fu et al., Crystal Growth & Design, 2007; COD 4504122). The relaxed volume is 2.2% smaller. In the measured cell, the relaxed fractional coordinates put every atom but H within 0.09 Å of its measured place, and every H within 0.34 Å. A measured place of H is often rough, above all where it was found with X-rays, which hardly see H and put it too near the atom that it is bonded to.", "Measured: volume 11.18 Å³/atom (293 K, diffraction)."], "structure": {"cell": {"a": 8.146, "b": 9.09, "c": 10.141, "alpha": 88.69, "beta": 81.85, "gamma": 88.61}, "sites": [["K", "2i", 0.2406, 0.4303, 0.4112], ["K", "2i", 0.2438, 0.0605, 0.9143], ["Zn", "2i", 0.2376, 0.7915, 0.1642], ["Zn", "2i", 0.257, 0.7, 0.665], ["H", "2i", 0.0736, 0.3674, 0.0715], ["H", "2i", 0.0924, 0.1205, 0.5628], ["H", "2i", 0.123, 0.881, 0.4379], ["H", "2i", 0.1375, 0.6049, 0.9394], ["H", "2i", 0.2696, 0.2874, 0.6972], ["H", "2i", 0.2933, 0.1712, 0.1978], ["H", "2i", 0.3276, 0.4764, 0.0807], ["H", "2i", 0.352, 0.0411, 0.4255], ["H", "2i", 0.4006, 0.393, 0.9271], ["H", "2i", 0.4389, 0.9558, 0.6455], ["C", "2i", 0.0127, 0.9521, 0.438], ["C", "2i", 0.0219, 0.5474, 0.9368], ["C", "2i", 0.4393, 0.4372, 0.0171], ["C", "2i", 0.4738, 0.9902, 0.4315], ["P", "2i", 0.0304, 0.0614, 0.2858], ["P", "2i", 0.0432, 0.4408, 0.7875], ["P", "2i", 0.4717, 0.8009, 0.3836], ["P", "2i", 0.4747, 0.7129, 0.8943], ["O", "2i", 0.0868, 0.9596, 0.1673], ["O", "2i", 0.1046, 0.5394, 0.666], ["O", "2i", 0.1295, 0.6133, 0.2297], ["O", "2i", 0.1447, 0.8792, 0.7275], ["O", "2i", 0.155, 0.1824, 0.2939], ["O", "2i", 0.166, 0.3143, 0.8051], ["O", "2i", 0.3167, 0.7735, 0.9742], ["O", "2i", 0.3422, 0.7151, 0.4755], ["O", "2i", 0.3526, 0.2635, 0.6039], ["O", "2i", 0.3961, 0.1612, 0.12], ["O", "2i", 0.4435, 0.8012, 0.238], ["O", "2i", 0.4484, 0.6589, 0.7573]], "relaxed_in": "r²SCAN+rVV10", "before_relaxation": {"source": "a measured one from the Crystallography Open Database", "space_group": "P-1", "cell": {"a": 8.203, "b": 9.171, "c": 10.215, "alpha": 88.61, "beta": 81.73, "gamma": 88.47}, "sites": [["K", "2i", 0.2468, 0.4297, 0.411], ["K", "2i", 0.2476, 0.0608, 0.9138], ["Zn", "2i", 0.2378, 0.788, 0.1659], ["Zn", "2i", 0.2576, 0.7022, 0.6679], ["H", "2i", 0.0585, 0.377, 0.0678], ["H", "2i", 0.0788, 0.1104, 0.5603], ["H", "2i", 0.1121, 0.8946, 0.4374], ["H", "2i", 0.1281, 0.592, 0.942], ["H", "2i", 0.3056, 0.2755, 0.6796], ["H", "2i", 0.3229, 0.1847, 0.1802], ["H", "2i", 0.3406, 0.4715, 0.0669], ["H", "2i", 0.3638, 0.0313, 0.4321], ["H", "2i", 0.4139, 0.4016, 0.9321], ["H", "2i", 0.4523, 0.9592, 0.6345], ["C", "2i", 0.013, 0.9546, 0.4371], ["C", "2i", 0.0241, 0.5461, 0.9368], ["C", "2i", 0.4417, 0.4364, 0.0149], ["C", "2i", 0.4734, 0.9889, 0.4321], ["P", "2i", 0.0311, 0.0586, 0.2859], ["P", "2i", 0.044, 0.4431, 0.7878], ["P", "2i", 0.4718, 0.7999, 0.3875], ["P", "2i", 0.4754, 0.714, 0.8973], ["O", "2i", 0.0874, 0.9558, 0.171], ["O", "2i", 0.1056, 0.5418, 0.6693], ["O", "2i", 0.1252, 0.6118, 0.229], ["O", "2i", 0.1398, 0.8788, 0.7278], ["O", "2i", 0.1571, 0.1769, 0.2933], ["O", "2i", 0.1678, 0.3174, 0.8042], ["O", "2i", 0.3196, 0.7739, 0.9781], ["O", "2i", 0.3456, 0.7163, 0.4805], ["O", "2i", 0.3542, 0.263, 0.6046], ["O", "2i", 0.3945, 0.1659, 0.1179], ["O", "2i", 0.4363, 0.8002, 0.245], ["O", "2i", 0.4448, 0.6622, 0.7626]]}}, "notes_on_the_results": {"notes": ["DFT reaches this structure both by itself and after a learned potential has taken the relaxation's first steps. No distortion of lower symmetry was looked for, except any that an order of spins or orbitals brings, so the crystal may be unstable against one.", "Through its 4 O, each Zn shares corners with 4 P. Through its 1 C and 3 O, each P shares corners with 2 Zn. That count leaves out K.", "The formation energy is relative to bcc K, hcp Zn, H₂ molecules, graphite, black P (measured enthalpies usually start from red P or else from white P, which lies higher) and O₂ molecules.", "No moments survive from a start with parallel spins.", "The band gap is direct, at Γ."]}, "run_times": {"relaxation_and_ground_state": ["The learned potential PET-MAD, first guess at the structure, which DFT may not use (68 atoms): 49 s on 4 vCPUs (AMD EPYC).", "r²SCAN+rVV10 single point, 3 runs (68 atoms): from 17 s (12 k-points, spin-polarised) to 21 s (18 k-points, spin-polarised) on 16 vCPUs (AMD EPYC), summing to 56 s.", "r²SCAN+rVV10 relaxation, 2 runs (68 atoms, 12 k-points): 28 s (8 steps) and 33 s (12 steps) on 16 vCPUs (AMD EPYC).", "r²SCAN+rVV10 single point with band energies, 2 runs (68 atoms, 18 k-points): 17 s (bands at 7 k-points) and 43 s (bands at 82 k-points) on 16 vCPUs (AMD EPYC).", "Together these used 50 vCPU-minutes."]}}